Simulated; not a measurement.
{"formula": "LaMg6In6", "space_group": "Immm", "property": "orbital make-up of the electronic states", "method": {"name": "r²SCAN, with Löwdin's projections of the states", "program": "our DFT code", "known_error": "In our tests on 61 crystals, our DFT code and VASP agreed within 0.05 eV on a centre and 1 point on a share nine times in ten, but another choice of orbitals often changes a share by 10 to 60% of itself, and typically moves a centre by 0.1 eV, or by 0.3 for an early metal's d and 0.7 for a metal's p."}, "notes": ["Our DFT code projects the states on free atoms' orbitals, made orthogonal by Löwdin's method, and our own script averages over energy, so counts and shares are approximate.", "A shell's centre is the mean energy of the middle 80% of its filled states, over all its element's atoms, and its marks are the means around their 10% and 90% points. Its count includes its share of the bonds, so a formally empty shell has one too.", "Energies are from the Fermi level, and states are counted down to −12 eV, or −17 for La 5d, In 5s and In 5p. A shell may have gaps between its marks, so its centre is a mean and needn't be a level. Weight in a distant band can pull a mark far out, and the centre too.", "Densities of states are of both spins, and are converged to about 5%, except beside narrow peaks and in dips. Those at the Fermi level are averaged over about 0.1 eV, so beside a steep edge they take in its tail.", "The rest of the states lies in shells that aren't named, such as most elements' outer s, or in no orbital, as between the atoms. Most metals' empty p shells aren't projected on, so their neighbours' counts and shares take in part of that weight.", "The d shell of La is wide enough to take in part of the neighbours' states, so its weight in the filled states and at the Fermi level can be too high.", "The f shell of La is empty in the free atom, so its count is mixed in from other states, and its weight in the filled states and at the Fermi level depends much on the projection.", "These states are calculated without spin–orbit coupling, which would split In 5p."], "structure": {"cell": {"a": 6.159, "b": 9.792, "c": 10.396}, "sites": [["La", "2a", 0, 0, 0], ["Mg", "4h", 0, 0.2597, 0.5], ["Mg", "8k", 0.25, 0.25, 0.25], ["In", "4g", 0, 0.3497, 0], ["In", "4i", 0, 0, 0.3446], ["In", "4j", 0.5, 0, 0.1732]], "relaxed_in": "r²SCAN", "starting_structure": "a calculated one from the Alexandria database"}, "values": {"filled_shells": {"La 5d": {"electrons_per_atom": 2.4, "centre_eV": -2.05, "lower_mark_eV": -5.6, "upper_mark_eV": -0.4}, "La 4f": {"electrons_per_atom": 0.2, "centre_eV": -0.96, "lower_mark_eV": -3.2, "upper_mark_eV": -0.1}, "In 5s": {"electrons_per_atom": 1.5, "centre_eV": -5.41, "lower_mark_eV": -7.9, "upper_mark_eV": -1.7}, "In 5p": {"electrons_per_atom": 2.6, "centre_eV": -2.6, "lower_mark_eV": -6.2, "upper_mark_eV": -0.6}}, "states_at_the_fermi_level_per_eV_per_atom": 0.32, "mean_states_per_eV_per_atom_in_ranges_from_the_fermi_level": {"−1.5 to 0 eV": 0.4, "−0.3 to 0 eV": 0.31, "0 to 0.3 eV": 0.37, "0 to 1.5 eV": 0.54}, "shares_at_the_fermi_level_percent": {"In 5p": 52, "In 5s": 14, "La 5d": 13, "La 4f": 4, "the rest": 17}, "states_at_the_fermi_level_per_eV_per_atom_of_its_element": {"La 5d": 0.53, "La 4f": 0.17, "In 5s": 0.095, "In 5p": 0.37}}, "ground_state": {"method": "r²SCAN", "program": "our DFT code", "energy_above_hull_meV_per_atom": 16, "magnetic_order": "none"}, "notes_on_the_results": {"notes": ["Within 1.5 eV of the Fermi level the density of states, per eV and atom and averaged over about 0.1 eV, is highest (1.09) at the upper end of that range. Within 1.5 eV of the Fermi level it is lowest (0.31) at −0.10 eV."]}, "run_times": {"this_property": ["Our DFT code, r²SCAN single point with density of states (13 atoms, 7×7×7 k-mesh, 13×13×13 k-mesh for the density of states): 56 s on 16 vCPUs (AMD EPYC)."]}}